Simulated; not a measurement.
{"formula": "Bi2NiF8", "space_group": "C2/m", "property": "band gap", "method": {"name": "HSE06, without phonons or spin–orbit coupling, but for the values that name the coupling", "program": "dft", "known_error": "In our tests on 44 magnetic insulators of 3d metals, HSE06 missed the measured gap, mostly an edge of absorption, by 0.7 eV on average, and was usually too wide."}, "notes": ["Whether the gap is direct is judged in the zone of the magnetic cell, which is twice as large as the crystal's primitive cell and folds its bands.", "Excitations within a partly filled d shell can absorb light far below this gap.", "That is with the moments along c, and is only an estimate, since a magnet's band edges may be other states in the two methods.", "The remaining notes are on the crystal's structure and ground state.", "r²SCAN+U+rVV10 can choose the wrong magnetic order, or give one to a crystal that really has none."], "values": {"band_gap_eV": 5.47, "gap_type": "indirect", "least_direct_gap_eV": 5.5, "band_gap_with_spin_orbit_eV": 5.19, "sizes_of_the_largest_moments_within_atomic_spheres_μB": {"Ni": 1.77}}, "structure": {"cell": {"a": 13.576, "b": 3.599, "c": 5.748, "beta": 80.25}, "sites": [["Bi", "4i", 0.3343, 0, 0.6919], ["Ni", "2a", 0, 0, 0], ["F", "4i", 0.0954, 0, 0.4974], ["F", "4i", 0.145, 0, 0.0153], ["F", "4i", 0.2865, 0, 0.3305], ["F", "4i", 0.4925, 0, 0.7924]], "relaxed_in": "r²SCAN+U+rVV10 (U = 2.4 eV on Ni)", "starting_structure": "a calculated one from the Alexandria database"}, "ground_state": {"method": "r²SCAN+U+rVV10", "program": "dft", "energy_above_hull_meV_per_atom": 113, "band_gap_eV": 4.31, "band_gap_with_spin_orbit_eV": 4.02, "magnetic_order": "antiferromagnetic"}, "notes_on_the_results": {"notes": ["The gap with spin–orbit coupling is HSE06's, less the 0.28 eV that the coupling takes from the gap in r²SCAN+U+rVV10 on this structure."]}, "run_times": {"this_property": ["HSE06 single point with band energies (22 atoms, 24 k-points, bands at 8 k-points, spin-polarised): 68 s on 16 vCPUs (AMD EPYC)."]}}